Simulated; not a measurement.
{"formula": "SrCu2O4", "space_group": "I4_1/a", "property": "surface energy and band edges", "of": {"face": "(1 0 1)", "terminations": ["half a plane of O, with O at 0.67 Å and O at 0.79 Å beneath it as cut", "half a plane of O, with O at 0.77 Å and 3 Cu at 0.92 Å beneath it as cut"]}, "method": {"name": "r²SCAN on a slab", "program": "dft"}, "notes": ["The cut leaves half of one plane on each side, and a face that ends in a whole plane can have very different values.", "The slab's two sides differ, so its energy and stress are their means, and any pair of numbers is in the order of the terminations.", "The slab is bare and stoichiometric. A learned potential (PET-OMat) chose its cut.", "The remaining notes are on the crystal's structure and ground state.", "In our tests on oxides and fluorides of Cu or Ag that is beyond divalent, the gap in r²SCAN was typically 45 to 65% narrower than HSE06's, which may itself be too wide."], "caution": "Some of these results are doubtful; see the notes after them.", "values": {"mean_surface_energy_J_per_m2": null, "ionisation_energy_eV": null, "electron_affinity_eV": null}, "structure": {"origin_choice": 2, "cell": {"a": 5.954, "c": 9.464}, "sites": [["Sr", "4a", 0, 0.25, 0.125], ["Cu", "8d", 0, 0, 0.5], ["O", "16f", 0.1426, 0.0103, 0.3283]], "relaxed_in": "r²SCAN", "starting_structure": "a calculated one, made by putting other elements into a structure from the Materials Project or the Crystallography Open Database and relaxing it with the learned potential PET-OMat", "slab": {"atoms": 112, "thickness_A": 20.2, "surface_cell": {"a": 5.95, "b": 11.18, "gamma": 90.0}}}, "ground_state": {"method": "r²SCAN", "program": "dft", "energy_above_hull_meV_per_atom": 0, "magnetic_order": "none"}, "notes_on_the_results": {"notes": ["As cut, the slab has an electric field inside, from a polar cut or from charge that passes between its sides, and it wasn't relaxed. Another termination of this face needn't have one. Such a field tilts a slab's levels, and makes its energy depend on its thickness. So its figures are unreliable, and none is given as a value.", "The cut breaks 9.0 Cu–O (1.83 Å) and 9.0 Sr–O (2.54 to 2.60 Å) bonds per nm², for the two new faces together."], "on_the_method": {"known_error": "None applies, since it gives no value."}}, "run_times": {"this_property": ["The learned potential PET-OMat, first guess at the structure, which DFT may not use (14 atoms): 8 s on 4 vCPUs (Intel Xeon).", "The learned potential PET-OMat, screening and relaxations of candidate slabs, 3 runs (at most 128 atoms): from 2.2 min (1 face) to 7.5 min (12 faces) on 16 vCPUs (Intel Xeon), summing to 12 min.", "r²SCAN relaxation in a fixed cell, 9 runs (cell with vacuum): from 50 s (84 atoms, 6 k-points, 4 steps) to 4.4 min (140 atoms, 18 k-points, 5 steps) on 16 vCPUs (AMD EPYC), summing to 23 min.", "r²SCAN single point, 25 runs: from 11 s (28 atoms, 40 k-points) to 9.5 min (112 atoms, 50 k-points, cell with vacuum) on 16 vCPUs (AMD EPYC), summing to 51 min.", "r²SCAN single point, 3 runs: from 12 s (14 atoms, 96 k-points) to 25 s (28 atoms, 96 k-points) on 4 vCPUs (AMD EPYC), summing to 50 s.", "r²SCAN single point with band energies, 4 runs (cell with vacuum): from 2.5 min (112 atoms, 15 k-points, bands at 17 k-points) to 9.3 min (140 atoms, 12 k-points, bands at 14 k-points) on 16 vCPUs (AMD EPYC), summing to 25 min.", "r²SCAN single point with band energies, 2 runs (14 atoms, bands at 1 k-point): 6 s (4×4×4 k-mesh) and 10 s (5×5×5 k-mesh) on 4 vCPUs (AMD EPYC).", "HSE06 single point with band energies (14 atoms, 5×5×5 k-mesh, bands at 1 k-point): 35 s on 16 vCPUs (AMD EPYC).", "HSE06 single point, 4 runs (84 atoms, cell with vacuum): from 45 min (6 k-points) to 2.9 h (8 k-points) on 32 vCPUs (AMD EPYC), summing to 5.2 h.", "Together these used 196 vCPU-hours.", "These runs were for 7 cuts of its faces together."]}}